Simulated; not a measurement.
{"formula": "Ti3TaN4", "space_group": "Pm-3m", "property": "lattice thermal conductivity", "of": {"temperature_K": 300}, "method": {"name": "the phonons' Boltzmann equation with three-phonon, four-phonon and isotope scattering but none by electrons, and wave-like tunnelling between branches, on forces from r²SCAN", "program": "The DFT code, phono3py 4.13 and FourPhonon 1.3, with our own scripts for the force constants", "known_error": "In our test on six metals, against the lattice's part in published calculations that have the electrons' scattering, three came within 15% and three were about 2 to 4 times too high, and four carbides and nitrides that we checked for their high values were 4 to 9 times too high."}, "notes": ["The conductivity is the ordered model's. Scattering by disorder is left out, so the disordered alloy's may be several times lower, above all where it mixes unlike masses.", "The conductivity is a mean over directions, for the perfect lattice as it is at 0 K, whether or not that survives to this temperature.", "The force constants were fitted to the forces in 62 randomly displaced supercells, without the long-range forces of Born charges, which need a gap.", "In r²SCAN the crystal has no gap, or one of under 0.1 eV. Heat that electrons carry, which is most of a good metal's, is left out, and so is their scattering of phonons. In our test, InAs, InSb and black phosphorus, whose calculated gaps are under 0.1 eV, came within 13% of their measured conductivities. Cu, TiC and θ-TaN came within 15% of the lattice's part in published calculations that have that scattering, but W was 4 times as high. Al was about 2 to 3.5 times as high as published even without it. TiN, HfN, TaC and NbC, which were checked for their high values, were 4 to 9 times as high as published lattice parts.", "The strongest bonds set the cubic forces' share, which says little of a loosely held atom.", "The carriers' medians are weighted by the heat that each mode carries, and that of the free path needn't be the product of the other two. These medians follow whichever modes still carry the heat, so more scattering can raise them.", "Branches are counted from the lowest at each wavevector.", "The phonons' mesh has 1,331 wavevectors, and a listed mode's share of the heat is that of all its equivalent wavevectors together. The modes nearest Γ also stand for the longer waves that the mesh misses, so their shares, and those of the lowest frequencies, depend on the mesh. The four-phonon rates are sampled at random, so the lifetime and share of a mode that is scattered mostly that way can be far off.", "Tunnelling between branches is in the conductivity, and is left out of the shares of the heat and of the medians. Tunnelling isn't calculated again for any figure in grains, with one isotope or without four-phonon scattering.", "The grains' walls are taken to scatter every phonon.", "The heat capacity and the diffusivity too are the vibrations' alone.", "The supercells' electrons are smeared by 0.2 eV, which weakens any anomaly that comes from the Fermi surface.", "Wavevectors q are in the reciprocal axes of the conventional cell.", "The values leave out spin–orbit coupling."], "caution": "Some of these results are doubtful; see the notes after them.", "structure": {"cell": {"a": 4.28}, "sites": [["Ti", "3c", 0, 0.5, 0.5], ["Ta", "1a", 0, 0, 0], ["N", "1b", 0.5, 0.5, 0.5], ["N", "3d", 0.5, 0, 0]], "relaxed_in": "r²SCAN", "starting_structure": "an ordered model of a disordered alloy, made by putting other elements into a structure from the Materials Project or the Crystallography Open Database and relaxing it with the learned potential PET-OMat"}, "values": {"conductivity_W_per_m_K": 26, "isotopically_pure_conductivity_W_per_m_K": 30, "conductivity_in_100_nm_grains_W_per_m_K": 14, "lattice_thermal_diffusivity_mm2_per_s": 8.1, "isochoric_heat_capacity_MJ_per_m3_K": 3.2, "heat_carriers": {"median_free_path_nm": 59, "median_speed_km_per_s": 3.8, "median_lifetime_ps": 21, "percent_of_heat_capacity_that_carries_half_the_heat": 1.2}, "frequency_below_which_heat_is_carried_cm-1": {"50%": 98, "90%": 236}, "percent_of_heat_by_frequency_cm-1": {"0 to 100": 51, "100 to 200": 25, "200 to 300": 16, "300 to 400": 0, "400 to 500": 0, "500 to 600": 6, "over 600": 2}, "percent_of_heat_by_branch": {"1": 30, "2": 18, "3": 10, "4": 5, "5": 6, "6": 8, "7 to 24": 24}, "modes_that_carry_the_most_heat": [{"branch": 2, "at": "q = (1/11, 0, 0)", "equivalent_wavevectors": 6, "frequency_cm-1": 31, "speed_km_per_s": 4.2, "lifetime_ps": 330, "percent_of_heat": 10.1}, {"branch": 1, "at": "q = (1/11, 0, 0)", "equivalent_wavevectors": 6, "frequency_cm-1": 31, "speed_km_per_s": 4.2, "lifetime_ps": 330, "percent_of_heat": 10.1}, {"branch": 1, "at": "q = (1/11, 1/11, 0)", "equivalent_wavevectors": 12, "frequency_cm-1": 43, "speed_km_per_s": 4.1, "lifetime_ps": 130, "percent_of_heat": 6.3}, {"branch": 3, "at": "q = (1/11, 1/11, 1/11)", "equivalent_wavevectors": 8, "frequency_cm-1": 91, "speed_km_per_s": 6.3, "lifetime_ps": 48, "percent_of_heat": 3.3}, {"branch": 3, "at": "q = (1/11, 1/11, 0)", "equivalent_wavevectors": 12, "frequency_cm-1": 78, "speed_km_per_s": 7.0, "lifetime_ps": 21, "percent_of_heat": 3.0}, {"branch": 1, "at": "q = (2/11, 1/11, 0)", "equivalent_wavevectors": 24, "frequency_cm-1": 66, "speed_km_per_s": 3.8, "lifetime_ps": 47, "percent_of_heat": 3.0}, {"branch": 3, "at": "q = (1/11, 0, 0)", "equivalent_wavevectors": 6, "frequency_cm-1": 61, "speed_km_per_s": 7.9, "lifetime_ps": 18, "percent_of_heat": 2.0}, {"branch": 1, "at": "q = (3/11, 1/11, 0)", "equivalent_wavevectors": 24, "frequency_cm-1": 89, "speed_km_per_s": 3.1, "lifetime_ps": 47, "percent_of_heat": 1.9}], "heat_capacity_weighted_anharmonic_linewidth_percent_of_frequency": 0.76, "cubic_forces_at_classical_thermal_displacements_percent_of_harmonic": 14, "four_phonon_percent_of_heat_carrying_phonons_scattering": 24, "tunnelling_percent_of_conductivity": 2}, "ground_state": {"method": "r²SCAN", "program": "dft", "energy_above_hull_meV_per_atom": 64, "magnetic_order": "none"}, "notes_on_the_results": {"notes": ["Its phonons live so long that scattering by electrons, which is left out, may well dominate. So the conductivity may be several times too high, and fall too fast with temperature.", "The conductivity would be 73% higher without four-phonon scattering, and 1% lower in the relaxation-time approximation. The rise without four-phonon scattering is more than those collisions' share suggests, partly since it rests on modes with little other scattering, which are sampled coarsely.", "Our own correction for the longest sound waves, which phono3py's mesh samples poorly, gives 13% of the conductivity.", "A separate calculation of its harmonic spectrum, by frozen waves, found no imaginary mode at its own wavevectors."]}, "run_times": {"this_property": ["Drawing of randomly displaced supercells: 1 s on 4 vCPUs (Intel Xeon).", "r²SCAN single point, 66 runs: from 11 s (24 atoms, 72 k-points) to 3.2 min (40 atoms, 120 k-points) on 16 vCPUs, summing to 42 min.", "phono3py and FourPhonon, phonon Boltzmann transport with three-phonon scattering and randomly sampled four-phonon processes, after a fit of force constants to given forces (8 atoms, 1,331 three-phonon q-points): 51 s on 16 vCPUs (AMD EPYC).", "Together these used 11 vCPU-hours."]}}